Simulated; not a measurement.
{"formula": "Li2CrTiSe4", "space_group": "P2/m", "property": "magnetic ground state among collinear orders", "method": {"name": "r²SCAN", "program": "dft", "known_error": "On metals of V to Ni other than oxides and halides in our tests, it told rightly whether a magnet has a net moment or is an antiferromagnet in 82 of 96, made strong magnets' net moments 14% too large on average, and gave moments to 13 of 22 that have no magnetic order. Its competing phases and elements may have used any of our builds. Put on one zero, their energies agreed within 0.13 meV per atom in nine of ten, but about one magnetic run in fifty ended in another state."}, "notes": ["The moments are spins alone, and a site's is that within a sphere whose radius is about 0.4 of its atom's shortest bond.", "A label such as Se1 counts that element's sites, in the structure's order.", "The polarisation is averaged over about 0.1 eV.", "Without a U, r²SCAN can turn an insulating sulfide or selenide with moments into a metal, as r²SCAN did GaV₄S₈ in our tests, though most such metals had no gap in HSE06 either.", "r²SCAN can give a metal moments that are too large, or that the real one lacks, and can choose the wrong order."], "caution": "Some of these results are doubtful; see the notes after them.", "values": {"magnetic_order": "ferromagnetic", "kind_of_order_is_decided_in_this_method": false, "net_moment_μB_per_formula_unit": 4.0, "magnetisation_T": 0.31, "site_moments_μB": {"Cr": 3.05, "Ti": 0.81, "Se1": -0.07, "Se2": -0.06}, "spin_polarisation_at_fermi_level_percent": 100, "whole_band_gap_of_the_insulating_spin_eV": 1.3, "list_of_orders": [{"order": "parallel spins", "energy_meV_per_magnetic_atom": 0}, {"order": "spins opposed in none of the Cr–Cr pairs at 3.72 Å, none of the Cr–Ti pairs at 3.73 Å, all at 6.67 Å and all of the Cr–Cr pairs at 6.67 Å", "energy_meV_per_magnetic_atom": 0.4}, {"order": "spins opposed in half of the Cr–Cr pairs at 3.72 Å, 1/4 of the Cr–Ti pairs at 3.73 Å, 3/4 at 6.67 Å and all of the Cr–Cr pairs at 6.67 Å", "energy_meV_per_magnetic_atom": 8.2}, {"order": "spins opposed in all of the Cr–Cr pairs at 3.72 Å, half of the Cr–Ti pairs at 3.73 Å, half at 6.67 Å and all of the Cr–Cr pairs at 6.67 Å", "energy_meV_per_magnetic_atom": 19.6}, {"order": "Cr opposed to Ti (spins opposed in none of the Cr–Cr pairs at 3.72 Å, all of the Cr–Ti pairs at 3.73 Å, all at 6.67 Å and none of the Cr–Cr pairs at 6.67 Å)", "energy_meV_per_magnetic_atom": 24}]}, "structure": {"cell": {"a": 6.481, "b": 3.706, "c": 6.665, "beta": 108.8}, "sites": [["Li", "1a", 0, 0, 0], ["Li", "1e", 0.5, 0.5, 0], ["Cr", "1f", 0, 0.5, 0.5], ["Ti", "1g", 0.5, 0, 0.5], ["Se", "2m", 0.2385, 0, 0.7283], ["Se", "2n", 0.2509, 0.5, 0.2684]], "relaxed_in": "r²SCAN", "starting_structure": "a calculated one from the Alexandria database"}, "ground_state": {"method": "r²SCAN", "program": "dft", "energy_above_hull_meV_per_atom": 33}, "notes_on_the_results": {"notes": ["By their coarse meshes of k-points, the list's energies can be several meV off.", "The magnetic order is undecided, since the lowest states are too close to rank with confidence. One of them has opposed spins and no net moment, and the values are for another.", "This is the lowest state found from 13 collinear starts. The list's distances and energies, per Cr or Ti atom, are from rougher runs with fewer k-points, on the structure relaxed from parallel spins. With the two compared states relaxed and with the full k-points, the best other state of short period lies 0.1 meV per Cr or Ti atom higher. An order that turns over less often, as with two layers up and two down, or unevenly, as with one spin in four, lies closer to parallel spins, at +0.1 meV per Cr or Ti atom with the full k-points, but isn't counted as the best other state. The gap depends on the order: in r²SCAN and on the same k-points, another state, with opposed spins and no net moment, has a gap of 0.27 eV. The list leaves out further states, from +10.3 up.", "It is a half-metal, with its gap in the minority spin."]}}